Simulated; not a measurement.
{"formula": "AgBiP2Se6", "space_group": "R-3", "property": "relaxed structure and ground state", "method": {"name": "optB86b-vdW", "program": "VASP 6.6.1", "in_general": "The crystal is relaxed with density functional theory in VASP, a plane-wave PAW code, using optB86b-vdW, a nonlocal van der Waals functional, with spin. DFT starts from a learned potential's guess (PET-MAD or PET-OMat) where that lies near the starting structure, and from the starting structure too where the guess goes far. A few collinear magnetic orders are tried wherever a moment survives, and the relaxation keeps the starting symmetry unless such an order lowers it. All this is at 0 K, for perfectly ordered crystals, without zero-point energy, spin–orbit coupling or a Hubbard U. VASP gives the energies, forces and stresses, and our own optimiser moves the atoms and the cell, with the stress corrected for the finite cutoff.", "caveats": ["Spin–orbit coupling, which is left out, may narrow or close this gap. In our tests on 266 insulators with bismuth, pooled over methods from PBE and r²SCAN to hybrids and G₀W₀, it took 0.45 eV off the gap in the median, and up to 1.7."]}, "structure": {"cell": {"a": 6.679, "c": 39.586}, "sites": [["Ag", "6c", 0, 0, 0.0959], ["Bi", "6c", 0, 0, 0.4117], ["P", "6c", 0, 0, 0.222], ["P", "6c", 0, 0, 0.2797], ["Se", "18f", 0.0088, 0.3833, 0.628], ["Se", "18f", 0.006, 0.6422, 0.8705]], "relaxed_in": "optB86b-vdW", "starting_structure": "a measured one from the Crystallography Open Database", "before_relaxation": {"space_group": "R-3", "cell": {"a": 6.652, "c": 39.615}, "sites": [["Ag", "6c", 0, 0, 0.0944], ["Bi", "6c", 0, 0, 0.412], ["P", "6c", 0, 0, 0.2221], ["P", "6c", 0, 0, 0.279], ["Se", "18f", 0.0012, 0.3761, 0.6278], ["Se", "18f", 0.0098, 0.6437, 0.8712]]}}, "values": {"volume_Å3_per_atom": 25.49, "density_g_per_cm3": 5.56, "formation_energy_eV_per_atom": -0.159, "band_gap_eV": 1.11, "least_direct_gap_eV": 1.21, "magnetic_order": "none"}, "measured": ["Measured at an unlisted temperature: a = 6.652 Å and c = 39.615 Å (Gave et al., Inorganic Chemistry, 2005; COD 4327327). The relaxed volume is 0.7% larger. In the measured cell, the relaxed fractional coordinates put every atom within 0.06 Å of its measured place."], "notes_on_the_results": {"notes": ["Relaxed AgBiP₂Se₆: space group R-3, 20 atoms in the primitive cell, 25.49 Å³ per atom, 5.56 g/cm³", "Neighbours: Ag has 6 Se (3 at 2.75 and 3 at 3.05 Å) [AgSe₆ octahedron, uneven bonds, angles 71 to 99°]. Bi has 6 Se (3 at 2.97 and 3 at 2.98 Å) [BiSe₆ octahedron, angles 79 to 95°]. P1 has 3 Se at 2.23 Å and 1 P at 2.29 Å. P2 has 3 Se at 2.22 Å and 1 P at 2.29 Å. Se1 has 1 P at 2.22 Å, 1 Bi at 2.98 Å and 1 Ag at 3.05 Å. Se2 has 1 P at 2.23 Å, 1 Ag at 2.75 Å and 1 Bi at 2.97 Å. The shortest Ag–Bi distance is 3.92 Å.", "The strongest bonds, judged by their lengths, form layers, and the shortest contact between those is Se–Se at 3.66 Å.", "DFT ends in this structure both from the starting structure and from a learned potential's guess.", "Formation energy: −0.159 eV per atom, from fcc Ag (space group Fm-3m), rhombohedral Bi (space group R-3m), black P (space group Cmce; measured enthalpies usually start from red P or else from white P, which lies higher) and trigonal Se (space group P3_121).", "Magnetism: no moments survive from a start with parallel spins.", "Band gap (optB86b-vdW): 1.11 eV, indirect, from a point near k = (0.17, 0.17, 0) to Γ. The least direct gap is 1.21 eV, at Γ. Spin–orbit coupling, which is left out, may narrow or close this gap. In our tests on 266 insulators with bismuth, pooled over methods from PBE and r²SCAN to hybrids and G₀W₀, it took 0.45 eV off the gap in the median, and up to 1.7. Here k is in the reciprocal axes of the conventional cell."]}, "run_times": {"this_calculation": ["VASP, optB86b-vdW single point, 2 runs (20 atoms, 16 k-points, spin-polarised, light settings): 65 to 98 s each on 32 vCPUs.", "The learned potential PET-OMat, finite-difference Hessian to precondition DFT's relaxation, 3 runs (20 atoms): 9 to 13 s each on 4 vCPUs (AMD EPYC), summing to 31 s.", "VASP, optB86b-vdW relaxation, 3 runs (20 atoms): from 3.1 min (16 k-points, 4 steps) to 7.3 min (16 k-points, 9 steps) on 32 vCPUs, summing to 14 min.", "VASP, optB86b-vdW single point with band energies (20 atoms, 25 k-points, bands at 51 k-points): 4.0 min on 32 vCPUs (AMD EPYC).", "Together these used 11 vCPU-hours."]}}